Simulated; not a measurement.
{"formula": "YScAgAl", "space_group": "F-43m", "property": "optical response and colour of a metal", "method": {"name": "r²SCAN", "program": "dft", "known_error": "In our tests on 21 metals, its reflectance near 633 nm missed the measured one by 4 percentage points in the median, but by 19 to 28 in copper, TiN and AuAl₂, and in an earlier test by 38 in VN."}, "notes": ["The spectrum is that of independent particles, without local fields or spin–orbit coupling. The free electrons' damping isn't calculated, but taken as 0.1 eV. The transitions between bands are smeared by 0.1 eV, and their lifetimes, which would smooth peaks and dips, are left out.", "A reflectance is a flat surface's at normal incidence, and the colour is that of its mirror reflection in daylight. They and ε are means over polarisations. The film is free-standing and has that mean ε, and the sunlight is AM1.5G. The sphere is far smaller than the wavelength, and a value for a range is a mean over photon energy. The dip is the lowest clear local minimum from 390 to 750 nm, and its place is only rough.", "r²SCAN puts the filled d bands of Ag too high, so any transitions from them begin too low, in a true metal by some tenths of an eV.", "The lowest plasmon is taken as the first energy at which ε₁ rises through zero with an ε₂ under 2, or under 5 if that zero is sharp. The strongest peak of energy loss can lie far higher. Over 8 eV ε₁ often grazes zero, so the plasmon can be many eV wide, and another zero could have counted. Its energy hasn't been tested against measurement."], "values": {"unscreened_plasma_energy_of_free_electrons_eV": 3.18, "lowest_plasmon_eV": 12.16, "interband_onset_eV": null, "reflectance_percent": {"450 nm": 41, "550 nm": 44, "633 nm": 51, "650 nm": 51}, "permittivity_at_633_nm": {"ε1": -1.5, "ε2": 15}, "dip_in_reflectance": {"wavelength_nm": 420, "reflectance_percent": 39}, "interband_ε2": {"0.5 eV": 72, "0.75 eV": 25, "1 eV": 17, "1.25 eV": 21, "1.5 eV": 22, "2 eV": 14, "3 eV": 10, "5 eV": 7.2}, "plasmonic_quality_−ε1/ε2_at_633_nm": 0.1, "colour_CIELAB": {"L*": 73, "a*": 5, "b*": 5, "C*": 7}, "sunlight_absorbed_by_an_opaque_piece_percent": 48, "daylight_through_a_10_nm_film_percent": 35, "absorption_of_a_small_sphere_in_water_um2_per_um3": {"400 to 700 nm": 19, "700 to 1350 nm": 6.7}, "mean_interband_ε2_from_800_to_2500_nm": 27}, "structure": {"cell": {"a": 7.065}, "sites": [["Y", "4a", 0, 0, 0], ["Sc", "4b", 0.5, 0.5, 0.5], ["Ag", "4c", 0.25, 0.25, 0.25], ["Al", "4d", 0.75, 0.75, 0.75]], "relaxed_in": "r²SCAN", "starting_structure": "a calculated one from the Alexandria database"}, "ground_state": {"method": "r²SCAN", "program": "dft", "energy_above_hull_meV_per_atom": 39, "magnetic_order": "none"}, "notes_on_the_results": {"notes": ["The mean ε₁ first rises through zero at 1.02 eV, but with an ε₂ of 18 that is too damped to count as a plasmon. The lowest zero that is sharp, or has little loss, is the plasmon at 12.16 eV.", "Up to 8 eV, the mean ε₂ of the transitions between bands has local peaks of 75 at 0.5 eV, 23 at 1.4 eV and 9.0 at 5.2 eV. It is already over 1 at 0.3 eV, the lowest energy that is looked at, so no onset is given. A clear window, in which it stays under 1 just above the plasmon, is looked for only where the plasmon lies under 5 eV.", "Between 0.5 and 5 eV, a small sphere of it in water absorbs with its most prominent peak at 4.53 eV, where its cross-section for each volume is 83 μm² per μm³ and ε is −2.0 + 5.4i. The sphere's plasmon needs ε₁ near −3.5 and a small ε₂."]}, "run_times": {"this_property": ["r²SCAN single point with independent-particle optics (4 atoms, 9×9×9 k-mesh, 59 bands, k·p interpolation between the k-points): 23 s on 4 vCPUs (AMD EPYC)."]}}